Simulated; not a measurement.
{"fragment": "Si", "formula": "Si", "covered_by": "Si*, 9 in the cell, or 7.3 a nm²", "face": "tetragonal MoSi₂(112)", "about": "Part of a network of reactions for the thermal atomic layer deposition of MoSi2 on itself. The slab was cut from the crystal at rev-vdW-DF2's lattice (a = 3.215, c = 7.867 Å), and is 8.3 Å thick, with its lowest 57% of atoms held and Si outermost. In rev-vdW-DF2 it had the lowest surface energy of 19 endings of 9 low-index faces that aren't polar, each in its smallest cell, at chemical potentials midway between those of the film's equilibria with its two neighbouring solids. In rev-vdW-DF2's tests of this slab with Cl, CO and an adatom, a finer k-mesh than the energies' moved an energy of adsorption by up to 0.02 eV (1.8%), a wider cell (where the site was the same) by 0.03 eV (2.3%), and more held layers by 0.09 eV (7.4%), where the percentages are of those energies' mean size. Its outer atoms shift off their symmetric places, in patterns that lie within 0.02 eV a cell of one another. The film is taken to be this form of the crystal, though it may grow in another, or be amorphous.", "method": "Plane-wave PAW DFT in our DFT code. rev-vdW-DF2 made the structures and vibrations, from starts that learned potentials proposed, and r²SCAN+rVV10, optB88-vdW and RPBE are single points on those structures. optB88-vdW is close kin to rev-vdW-DF2, so their agreement shows little. RPBE has no dispersion, so it binds large fragments too weakly, to the slab and to each other. A star marks what is adsorbed. Energies are electronic, with no zero-point energy unless they say so. PET-MAD ran with D3 dispersion. The slab is Mo24Si60, with its lowest 48 atoms held, in a cell of 1.24 nm² by 25 Å, with a dipole correction. Its k-mesh is 2×2 shifted for structures and 3×3 for energies, which are extrapolated from a Gaussian smearing of 0.2 eV. Each energy had a search for lower electronic states. rev-vdW-DF2's also tested for a magnet, and the other methods have spin only where it found one. In a bond or a structure the slab's atoms are marked (s) and the layer's (l), and z is from the slab's highest atom under the layer alone. Atoms count as bonded within 1.22 times the sum of their covalent radii plus 0.1 Å, and hollows of different stacking aren't told apart. Wavenumbers are with the slab held still, so by the reduced mass the stretch of a bond to one of its atoms is too low, by up to about half where that atom is much the lighter. The layer is held still too, so the stretch of a heavy atom's bond to one of its light atoms can be several times too low. The layer serves as the surface. Its atoms stay near their places in the lowest arrangement found in which all touch the slab, and none of the slab's moves by over about 1.8 Å. Each energy is taken against that layer alone. Whatever the equation names is added to the whole layer. Whether such a layer would form, or last at a process's temperature, isn't tested here.", "the_layer_alone_in_rev-vdW-DF2": {"copies_by_their_bonds": {"Si to 1 Mo and 3 Si": 4, "Si to 1 Mo and 1 Si": 2, "Si to 1 Mo and 2 Si": 2, "Si to 2 Mo and 5 Si": 1}, "contacts_of_bonding_length_between_copies": {"Si–Si": 6}, "it_rebuilds_the_face": "It moves atoms of the slab by up to about 1.8 Å."}, "known_errors": ["Against 9 binding energies of H, O and small molecules on Ru, Rh and Ir, derived from measurements, the mean absolute error was 0.33 eV (29% of the mean size) in rev-vdW-DF2, 0.49 (43%) in r²SCAN+rVV10, 0.33 (29%) in optB88-vdW and 0.29 (25%) in RPBE. In rev-vdW-DF2, all of them were too strong. RPBE's error is mostly that of NH₃ and two alkanes, which it binds too weakly or not at all. In rev-vdW-DF2, 7 differences between them of over 0.2 eV (0.61 on average) were 25% off, and 100% had the right sign. So rev-vdW-DF2 missed our pass mark (0.2 eV and 25%, with differences under 50% off and 85% right in sign). Trends between faces are barely tested. No measured case had a halogen, a precursor or a large ligand, or was on Mo or a compound.", "No measured case had B, Si, P, a bare cluster or a C–C scission, and the error in an energy of formation grows with each atom.", "That check is of clean faces. Among spectators only two values were checked, water's binding among O on Ru and CO's barrier to burning among O on Rh (with 0.44 of a layer, against the measured 0.5), and the mean absolute error was 0.18 eV (20% of the mean size) in rev-vdW-DF2, 0.33 (37%) in r²SCAN+rVV10, 0.18 (21%) in optB88-vdW and 0.27 (30%) in RPBE. These are too few for a pass.", "A lower arrangement may exist. A fragment that is no step's reactant has seldom had such a start.", "Of 161 random states and tops on covered faces, a search twice as long from another seed found one lower by over 0.1 eV for 29 (18%), by 1.12 eV at most, and only a higher one for 25. It found one for 1 of the 2 that had none.", "In 14 random cases with no spin in the narrower cells, VASP's r²SCAN+rVV10 gave the saddles' heights over their two ends within 0.008 eV of this program's on average (1.0% of their mean size), and 0.04 eV at worst."], "search": "The learned potential PET-MAD relaxed 32 starts. Another learned potential relaxed the lowest again, with more starts. DFT relaxed 4 of the proposed structures.", "reaction": "SiH4(g) → Si* + 2 H2(g)", "its_energy_eV": {"covered": {"rev-vdW-DF2": 0.3, "r²SCAN+rVV10": 0.32, "optB88-vdW": 0.52, "RPBE": 0.57, "range": "0.27 eV, 63% of their mean size (0.22 eV without RPBE)", "signs": "agree"}, "clean": {"rev-vdW-DF2": -0.19, "r²SCAN+rVV10": -0.07, "optB88-vdW": -0.02, "RPBE": 0.02}}, "rise_from_the_clean_face_eV": {"rev-vdW-DF2": 0.48, "r²SCAN+rVV10": 0.4, "optB88-vdW": 0.54, "RPBE": 0.55, "range": "0.15 eV, 30% of their mean size (0.14 eV without RPBE)", "signs": "agree"}, "in_rev-vdW-DF2": {"bonded": "Si to 1 Mo and 4 Si", "bonded_on_the_clean_face": "Si to 1 Mo and 4 Si", "bonds_to_the_slab_Å": {"Si1–Si(l)": [2.43, 2.54], "Si1–Si(s)": [2.48, 2.85], "Si1–Mo(s)": [2.92]}, "bader_charge_e": 0.09, "work_function_eV": {"the_layer_alone": 4.62, "with_it": 4.47}, "wavenumbers_cm-1": "128 203 264", "structure_Å": "Si1 0.00 0.00 0.90; Mo(s) 0.40 -1.13 -1.77; Si(s) -0.43 1.34 -1.15; Si(s) 2.42 0.23 -0.59; Si(l) -2.35 -0.37 0.00; Si(l) 0.65 -2.34 0.70"}, "doubts": ["Some of these results are doubtful; see the notes after them."], "notes_on_the_results": {"doubts": ["Si* moves distant atoms of the slab or the layer by up to 0.93 Å, so its energy may include a change of the face itself."]}, "run_times": ["a search for a fragment's layers with the learned potential PET-MAD (113 atoms): 2,237 s on 16 vCPUs (AMD EPYC).", "anneals by molecular dynamics, and relaxations with a learned potential, and not DFT (93 atoms): 83 s on one shared H100.", "relaxations with a learned potential, and not DFT, 2 runs (93 to 94 atoms): 1 to 11 s each on one shared H100.", "rev-vdW-DF2 relaxation of a slab in our DFT code, 9 runs (93 to 94 atoms): 56 to 164 s each on 16 vCPUs (AMD EPYC, Intel Xeon).", "rev-vdW-DF2 single point on a slab in our DFT code, with a search for lower electronic states, 6 runs (93 to 94 atoms): 21 to 377 s each on 16 vCPUs (AMD EPYC).", "a search for a fragment's poses with the learned potential PET-MAD (94 atoms): 90 s on 16 vCPUs (AMD EPYC).", "r²SCAN+rVV10 single point on a slab in our DFT code, with a search for lower electronic states, 3 runs (93 to 94 atoms): 82 to 384 s each on 16 vCPUs (AMD EPYC, Intel Xeon).", "optB88-vdW single point on a slab in our DFT code, with a search for lower electronic states, 3 runs (93 to 94 atoms): 35 to 38 s each on 16 vCPUs (AMD EPYC).", "RPBE single point on a slab in our DFT code, with a search for lower electronic states, 3 runs (93 to 94 atoms): 24 to 86 s each on 16 vCPUs (AMD EPYC, Intel Xeon).", "rev-vdW-DF2 force constants of an adsorbate by finite differences in our DFT code (94 atoms): 91 s on 16 vCPUs (AMD EPYC)."]}